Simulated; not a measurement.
{"formula": "Hg2PdPuO6", "space_group": "C2/m", "property": "band gap", "method": {"name": "HSE06, without phonons or spin–orbit coupling", "program": "dft", "known_error": "We have no test on such magnets, and in our tests on four magnetic dioxides of actinides HSE06 missed the measured gap by 0.3 eV on average."}, "notes": ["Whether the gap is direct is judged in the zone of the magnetic cell, which is twice as large as the crystal's primitive cell and folds its bands.", "HSE06 with spin–orbit coupling isn't set up here for magnets.", "Spin–orbit coupling, which is left out, splits a partly filled f shell, and may change this gap markedly.", "The remaining notes are on the crystal's structure and ground state.", "A partly filled 5f shell has several states in r²SCAN, and a calculation can end in one that is up to 0.1 eV per atom above the lowest, with another gap and another ranking of the magnetic orders.", "r²SCAN puts the filled 5f levels of plutonium too high and the empty ones too low, so the real gap may be much wider than r²SCAN's, as it was by 1.5 to 2 eV in our tests of three dioxides.", "r²SCAN can choose the wrong magnetic order, or give one to a crystal that really has none."], "caution": "The crystal's structure or ground state is in some doubt; see the notes after the results.", "structure": {"cell": {"a": 10.639, "b": 5.719, "c": 4.895, "beta": 111.66}, "sites": [["Hg", "4i", 0.2176, 0, 0.6984], ["Pd", "2a", 0, 0, 0], ["Pu", "2d", 0, 0.5, 0.5], ["O", "4i", 0.3374, 0, 0.1676], ["O", "8j", 0.091, 0.2327, 0.3122]], "relaxed_in": "r²SCAN", "starting_structure": "a calculated one from the Alexandria database"}, "values": {"band_gap_eV": 2.0, "gap_type": "direct", "least_direct_gap_eV": 2.0, "band_gap_with_spin_orbit_eV": null}, "ground_state": {"method": "r²SCAN", "program": "dft", "energy_above_hull_meV_per_atom": 103, "band_gap_eV": 0.99, "magnetic_order": "antiferromagnetic"}, "notes_on_the_results": {"notes": ["The remaining notes are on the crystal's structure and ground state.", "The ground state's moments on plutonium are the spins alone, without the orbital moments that spin–orbit coupling brings. The real moments on plutonium, and their order, may be quite different, or they may vanish."]}, "run_times": {"this_property": ["HSE06 single point with band energies, 2 runs (20 atoms, 30 k-points, bands at 7 k-points, spin-polarised): 12 to 22 min each on 16 vCPUs (Intel Xeon).", "PBEsol+U single point, 6 runs (20 atoms, 12 k-points, spin-polarised): 38 to 57 s each on 4 vCPUs (Intel Xeon), summing to 4.6 min.", "PBEsol+U search for the lowest filling of the orbitals (20 atoms, 12 k-points, spin-polarised, light settings): 3.0 min on 4 vCPUs (Intel Xeon).", "Together these used 9.6 vCPU-hours."]}}